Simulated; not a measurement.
{"formula": "KHgF", "space_group": "P4/nmm", "property": "relaxed structure and formation energy", "method": {"name": "r²SCAN+rVV10", "program": "our DFT code"}, "notes": ["A learned potential took the relaxation's first steps, and DFT finished it. No distortion of lower symmetry was looked for, except any that an order of spins or orbitals brings, so the crystal may be unstable against one.", "The values with spin–orbit coupling rest on a further run, with no atom moved. All the others leave it out. In our tests on six compounds, our DFT code and VASP differed by 0.01 eV per atom on average in the coupling's effect on the formation energy.", "The hull is built from a list of measured and predicted phases of these elements, in the same method. Most of those were relaxed by a learned potential and then loosely by DFT, which in a few left the potential's cell as it was.", "The formation energy is relative to bcc K, solid Hg and F₂ molecules.", "Our list of phases has no other structure of this formula, so none was compared.", "The gap in r²SCAN+rVV10 is typically 20 to 30% too narrow, by our tests.", "With spin–orbit coupling a gap in r²SCAN+rVV10 is usually too narrow, so it needn't be nearer the real one than the gap without."], "values": {"formation_energy_eV_per_atom": -1.871, "energy_above_hull_meV_per_atom": 107, "cohesive_energy_eV_per_atom": 2.72, "band_gap_eV": 1.46, "gap_is_direct": false, "least_direct_gap_eV": 1.81, "density_g_per_cm3": 6.22, "volume_Å3_per_atom": 23.03, "magnetic_order": "none", "formation_energy_with_spin_orbit_eV_per_atom": -1.85, "band_gap_with_spin_orbit_eV": 1.35, "least_direct_gap_with_spin_orbit_eV": 1.65, "dimensions_of_bonding": 3, "is_polar": false, "nearest_neighbours_Å": {"K–F": 2.59, "Hg–F": 2.93}, "neighbours": {"K": "5 F (4 at 2.59 and 1 at 2.61 Å) [KF₅ square pyramid]", "Hg": "1 F at 2.93 Å and 4 Hg at 3.26 Å", "F": "5 K (4 at 2.59 and 1 at 2.61 Å) and 1 Hg at 2.93 Å [FK₅ square pyramid]"}, "shortest_distances_of_other_pairs_Å": {"K–K": 3.66, "K–Hg": 3.82}, "lowest_mixture_of_other_formulas": [{"formula": "KF", "space_group": "Fm-3m", "share_of_atoms": 0.667, "formation_energy_eV_per_atom": -2.967, "structure_is_from": "the Materials Project"}, {"formula": "Hg", "share_of_atoms": 0.333}], "energy_above_that_mixture_meV_per_atom": 107}, "structure": {"origin_choice": 2, "cell": {"a": 3.655, "c": 10.344}, "sites": [["K", "2c", 0.25, 0.25, 0.132], ["Hg", "2c", 0.25, 0.25, 0.5962], ["F", "2c", 0.25, 0.25, 0.8797]], "relaxed_in": "r²SCAN+rVV10", "before_relaxation": {"source": "a calculated one from the Alexandria database", "space_group": "P4/nmm", "origin_choice": 2, "cell": {"a": 3.747, "c": 11.599}, "sites": [["K", "2c", 0.25, 0.25, 0.1185], ["Hg", "2c", 0.25, 0.25, 0.5999], ["F", "2c", 0.25, 0.25, 0.8867]]}}, "notes_on_the_results": {"notes": ["The crystal's strongest bonds, judged by their lengths, formed layers before its relaxation, and now form a three-dimensional network. A bond that joins them, Hg–F, has shortened from 3.33 to 2.93 Å.", "No moments survive from a start with parallel spins.", "The band gap is indirect, from A to a point near k = (0.39, 0, 0.44). The least direct gap lies at M. Here k is in the reciprocal axes of the conventional cell."], "on_the_method": {"known_error": "On compounds with a large volume per atom in our tests, it missed measured formation enthalpies by 0.06 eV per atom and volumes by 1.7% on average. Its competing phases and elements may have used any of our builds. Put on one zero, their energies agreed within 0.13 meV per atom in nine of ten, but about one magnetic run in fifty ended in another state."}}, "run_times": {"relaxation_and_ground_state": ["The learned potential PET-MAD, first guess at the structure, which DFT may not use (6 atoms): 16 s on 4 vCPUs (Intel Xeon).", "Our DFT code, r²SCAN+rVV10 single point, 2 runs (6 atoms): 7 s (50 k-points) and 12 s (72 k-points, spin-polarised) on 4 vCPUs (Intel Xeon).", "Our DFT code, r²SCAN+rVV10 relaxation, 2 runs (6 atoms): 13 s (72 k-points, 7 steps) and 23 s (294 k-points, 6 steps) on 4 vCPUs (Intel Xeon).", "Our DFT code, r²SCAN+rVV10 single point with band energies, 6 runs (6 atoms, 100 k-points): from 8 s (bands at 12 k-points) to 16 s (bands at 30 k-points) on 4 vCPUs (Intel Xeon), summing to 66 s.", "Our DFT code, r²SCAN+rVV10+SOC single point with band energies (6 atoms, 50 k-points, bands at 13 k-points): 15 s on 4 vCPUs (Intel Xeon).", "Our DFT code, r²SCAN+rVV10+SOC single point with band energies (6 atoms, 50 k-points, with a search for the band edges over many further k-points): 4 s on 16 vCPUs (AMD EPYC).", "Together these used 11 vCPU-minutes."]}}